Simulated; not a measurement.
{"formula": "Sc9Sn3C2", "space_group": "P-3m1", "property": "Bader charges", "method": {"name": "r²SCAN, with Bader's analysis of the density", "program": "our DFT code", "known_error": "In our tests on over 100 crystals, our DFT code's and VASP's mean charges of an element differed by 0.01 e in the median, and by about 0.3 e at most, in perchlorates, where our DFT code's match a calculation with all the electrons."}, "notes": ["Sites are numbered by element in the order of the structure's list, and are given only where an element's atoms differ by 0.05 e or more.", "A Bader charge is not an oxidation state: in a salt it's usually smaller, and in an alloy it also counts how the atoms share the space.", "Our own script averages the atoms' charges, and gives any maximum of the density on a bond between two like atoms of a non-metal or metalloid to those atoms.", "Electrons between the atoms, as in an electride, count as an atom's unless the density has a maximum there.", "The values leave out spin–orbit coupling."], "caution": "The crystal's structure or ground state is in some doubt; see the notes after the results.", "structure": {"cell": {"a": 6.399, "c": 7.847}, "sites": [["Sc", "3e", 0.5, 0, 0], ["Sc", "6i", 0.1683, 0.8317, 0.3311], ["Sn", "1a", 0, 0, 0], ["Sn", "2d", "1/3", "2/3", 0.6646], ["C", "2d", "1/3", "2/3", 0.1663]], "relaxed_in": "r²SCAN", "starting_structure": "a calculated one from the Alexandria database"}, "values": {"mean_charges_e": {"Sc": 1.34, "Sn": -2.31, "C": -2.39}, "charges_of_unlike_sites_e": {"Sc1": 1.52, "Sc2": 1.25}, "mean_basin_volumes_Å3": {"Sc": 13.2, "Sn": 40.6, "C": 17.6}, "electrons_outside_the_atoms_per_formula_unit": 0.32}, "ground_state": {"method": "r²SCAN", "program": "our DFT code", "energy_above_hull_meV_per_atom": 25, "magnetic_order": "ferromagnetic"}, "notes_on_the_results": {"notes": ["The density has maxima away from the nuclei, whose 0.32 electrons per formula unit belong to no atom.", "The remaining notes are on the crystal's structure and ground state.", "DFT often gives a metal weak moments that the real one lacks, so this one's may not be real."]}, "run_times": {"this_property": ["Our DFT code, r²SCAN single point with Bader charges (14 atoms, 486 k-points, spin-polarised): 35 s on 16 vCPUs (AMD EPYC)."]}}